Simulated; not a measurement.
{"formula": "Mg3ZnS4", "space_group": "P-43m", "property": "large polarons", "method": {"name": "r²SCAN, by Fröhlich's model and Feynman's solution of it, from the band masses, the Born charges and the vibrations at Γ", "program": "dft", "known_error": "In our tests on six simple semiconductors and halides, the electrons' coupling lay within 20% of the value that follows from measurements in five (listed by Devreese, arXiv:cond-mat/0004497) and was half of it in CuCl (whose measured phonon we took from memory), and holes, edges of d or f bands and compounds of Pb, Bi or Po weren't tested."}, "notes": ["Masses are in electron masses, at the polar phonons' energy from each band edge, and α is the Fröhlich coupling. The model leaves out short-range forces, which can trap a carrier whatever its α.", "The remaining notes are on the crystal's structure and ground state.", "The gap in r²SCAN is typically 20 to 30% too narrow, by our tests."], "values": {"electron_frohlich_coupling": 0.822, "electron_polaron_binding_meV": 41, "electron_polaron_mass_m_e": 0.31, "hole_frohlich_coupling": 1.92, "hole_polaron_binding_meV": 98, "hole_polaron_mass_m_e": 2.2, "mean_longitudinal_polar_phonon_meV": 50}, "structure": {"cell": {"a": 5.594}, "sites": [["Mg", "3c", 0, 0.5, 0.5], ["Zn", "1a", 0, 0, 0], ["S", "4e", 0.2437, 0.2437, 0.2437]], "relaxed_in": "r²SCAN", "starting_structure": "a calculated one from the Alexandria database"}, "ground_state": {"method": "r²SCAN", "program": "dft", "energy_above_hull_meV_per_atom": 35, "magnetic_order": "none"}, "notes_on_the_results": {"notes": ["ε∞ is 4.13 and ε₀ is 6.84, and 1/ε∞ − 1/ε₀, as a mean over directions, is 0.0959. The longitudinal polar modes that screen most lie at about 52 meV.", "Electrons, at Γ: the conductivity mass is 0.27, and α uses ⟨√m⟩² = 0.27. Summed over the polar modes, α is 0.82, and with a mean phonon of 50 meV the length √(ħ/2mω) is 17.0 Å. The polaron is bound by 41.2 meV, and its mass is 0.31.", "Holes, at Γ: the conductivity mass is 1.5, and α uses ⟨√m⟩² = 1.4, over 3 bands. Summed over the polar modes, α is 1.92, and with a mean phonon of 50 meV the length √(ħ/2mω) is 7.3 Å. The polaron is bound by 97.7 meV, and its mass is 2.2. With the band's anisotropy, the coupling is taken to add to the polaron's mass as α = 2.13 would in a round band. The bands' mixing, which is left out, would make the polaron heavier. By direction and band, the masses run from about 0.25 to 6.5 or more, so one mass stands for them only roughly."]}, "run_times": {"this_property": ["r²SCAN DFPT Γ-point phonons, permittivity and Born charges with their ground state (8 atoms, 54 k-points, further k-points of its own for the field's response): 38 s on 4 vCPUs (AMD EPYC).", "r²SCAN single point with band energies (8 atoms, 54 k-points, bands at 49 k-points): 13 s on 4 vCPUs (AMD EPYC).", "Together these used 3.4 vCPU-minutes."]}}